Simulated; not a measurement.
{"formula": "Cu13CrSi3S16", "space_group": "P-43n", "property": "relaxed structure and formation energy", "method": {"name": "r²SCAN", "program": "dft", "known_error": "On compounds other than oxides and halides in our tests, it missed measured formation enthalpies by 0.06 eV per atom and volumes by 1.6% on average. Its competing phases and elements may have used any of our builds. Put on one zero, their energies agreed within 0.13 meV per atom in nine of ten, but about one magnetic run in fifty ended in another state."}, "notes": ["A learned potential took the relaxation's first steps, and DFT finished it. No distortion of lower symmetry was looked for, except any that an order of spins or orbitals brings, so the crystal may be unstable against one.", "The hull is built from a list of measured and predicted phases of these elements, in the same method. Most of those were relaxed by a learned potential and then loosely by DFT, which in a few left the potential's cell as it was.", "In our tests the cohesive energies of 22 transition metals missed by 0.4 eV per atom on average, and a compound carries its elements' errors in proportion.", "The states at the Fermi level are averaged over about 0.1 eV.", "A label such as Cu1 counts that element's sites, in the structure's order.", "Our list of phases has no other structure of this formula, so none was compared."], "values": {"formation_energy_eV_per_atom": -0.529, "energy_above_hull_meV_per_atom": 0, "cohesive_energy_eV_per_atom": 4.03, "band_gap_eV": 0.0, "states_at_fermi_level_per_eV_per_atom": 0.4, "unenhanced_sommerfeld_coefficient_mJ_per_K2_per_mol_of_atoms": 0.94, "density_g_per_cm3": 4.34, "volume_Å3_per_atom": 17.12, "magnetic_order": "none", "dimensions_of_bonding": 3, "is_polar": false, "nearest_neighbours_Å": {"Si–S": 2.15, "Cr–S": 2.18, "Cu–S": 2.27}, "neighbours": {"Cu1 and Cu2": "4 S at 2.27 to 2.31 Å [CuS₄ tetrahedron]", "Cu3": "4 S (2 at 2.27 and 2 at 2.29 Å) and 1 Cr at 2.67 Å [CuS₄ tetrahedron, angles 103 to 112°]", "Cr": "4 S at 2.18 Å and 6 Cu at 2.67 Å [CrS₄ tetrahedron]", "Si": "4 S at 2.15 Å [SiS₄ tetrahedron]", "S1": "1 Cr at 2.18 Å and 4 Cu (3 at 2.27 and 1 at 2.31 Å)", "S2": "1 Si at 2.15 Å and 3 Cu (1 at 2.27, 1 at 2.28 and 1 at 2.29 Å)"}, "shortest_distances_of_other_pairs_Å": {"Cu–Cu": 3.63, "Cu–Si": 3.63}, "lowest_mixture_of_other_formulas": [{"formula": "Cu3SiS4", "space_group": "I-42m", "share_of_atoms": 0.727, "formation_energy_eV_per_atom": -0.536, "structure_is_from": "Alexandria"}, {"formula": "Cu3S2", "space_group": "P-42_1m", "share_of_atoms": 0.151, "formation_energy_eV_per_atom": -0.267, "structure_is_by_analogy": true}, {"formula": "CuCr2S4", "space_group": "Fd-3m", "share_of_atoms": 0.106, "formation_energy_eV_per_atom": -0.89, "structure_is_from": "the Materials Project"}, {"formula": "Cu", "share_of_atoms": 0.015}], "energy_above_that_mixture_meV_per_atom": -5}, "structure": {"cell": {"a": 10.416}, "sites": [["Cu", "6c", 0.25, 0.5, 0], ["Cu", "8e", 0.2486, 0.2486, 0.2486], ["Cu", "12f", 0.2565, 0, 0], ["Cr", "2a", 0, 0, 0], ["Si", "6d", 0.25, 0, 0.5], ["S", "8e", 0.1206, 0.1206, 0.1206], ["S", "24i", 0.118, 0.3775, 0.3666]], "relaxed_in": "r²SCAN", "before_relaxation": {"source": "a guess, made by putting other elements into another crystal's structure, and relaxing or resizing it with learned potentials", "space_group": "P-43n", "cell": {"a": 10.43}, "sites": [["Cu", "6c", 0.25, 0.5, 0], ["Cu", "8e", 0.2482, 0.2482, 0.2482], ["Cu", "12f", 0.2612, 0, 0], ["Cr", "2a", 0, 0, 0], ["Si", "6d", 0.25, 0, 0.5], ["S", "8e", 0.1206, 0.1206, 0.1206], ["S", "24i", 0.1168, 0.3765, 0.3659]]}}, "notes_on_the_results": {"notes": ["Through its 4 S, Cu1 shares corners with 8 Cu (Cu–S–Cu 105 to 108°) and 4 Si. Through its 4 S, Cu2 shares corners with 9 Cu (Cu–S–Cu 106 to 108°), 1 Cr and 3 Si. Through its 4 S, Cu3 shares an edge with 1 Cr, and corners with 10 Cu (Cu–S–Cu 105 to 113°) and 2 Si. Through its 4 S, Cr shares edges with 6 Cu, and corners with 4 Cu. Through its 4 S, Si shares corners with 12 Cu.", "The formation energy is relative to fcc Cu, antiferromagnetic bcc Cr, diamond Si and orthorhombic S₈.", "The relaxed crystal is itself among the listed phases, one built by analogy with a form of Cu₁₃CrGe₃S₁₆.", "No lower state came from starting with parallel or opposed spins.", "Its Fermi level lies less than 0.1 eV below a gap of about 0.5 eV, with 2 holes between them for every 66 atoms."]}, "run_times": {"relaxation_and_ground_state": ["The learned potential PET-OMat, first guess at the structure, which DFT may not use (66 atoms): 13 s on 4 vCPUs (AMD EPYC).", "r²SCAN single point, 11 runs: from 25 s (66 atoms, 32 k-points, light settings) to 7.4 min (132 atoms, 16 k-points, spin-polarised, light settings) on 16 vCPUs, summing to 20 min.", "r²SCAN relaxation, 5 runs (66 atoms): from 41 s (54 k-points, 5 steps) to 3.6 min (32 k-points, spin-polarised, 7 steps) on 16 vCPUs, summing to 12 min.", "r²SCAN single point with band energies (66 atoms, 54 k-points, bands at 19 k-points): 2.1 min on 16 vCPUs (Intel Xeon).", "Together these used 9.1 vCPU-hours."]}}